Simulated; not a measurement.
{"formula": "SrCuNb2O6F", "space_group": "I-4m2", "property": "Seebeck coefficient against doping and temperature", "of": {"carriers": "holes"}, "method": {"name": "Boltzmann equation at a constant relaxation time, on HSE06's bands with spin–orbit coupling, as our own script fitted them to its levels and r²SCAN's", "program": "The DFT code and BoltzTraP2 26.3.1", "known_error": "In our tests on 16 doped crystals with gaps under 1 eV in r²SCAN, it missed 66 measured coefficients by 20 μV/K in the median, and nine in ten by under 70. Our checks add no k-points between the lines that a note describes, so a value can occasionally be off by several times what they show, above all where many bands cross near an edge, as in a supercell."}, "notes": ["Each mass is that of one parabolic band with as many holes and the same conductivity or Seebeck coefficient. Those are of the holes alone, and count the undoped crystal's own among them.", "While one sign of carrier conducts, the coefficient depends on how the relaxation time changes with energy, and not on its length. The second set of values has scattering in proportion to the density of states, which in doped crystals missed measurements by more, nearly always falling short, and sometimes had the wrong sign.", "Doping only moves the Fermi level in the static crystal's bands, which is crude at 10²¹ per cm³. Phonon drag and polarons are left out, and whether the crystal can be so doped or so heated isn't calculated.", "The remaining notes are on the crystal's structure and ground state.", "r²SCAN binds monovalent Cu in oxides too weakly against divalent Cu and the metal, by about 0.1 eV for each Cu atom in our test against measurement. So it makes Cu₂O unstable against CuO and Cu, though the real one is stable.", "r²SCAN puts Cu's and Ag's filled d levels too high, so such a compound's gap is typically 0.8 to 1.5 eV too narrow, and can close."], "caution": "Some of these results are doubtful; see the notes after them.", "values": {"net_doping_per_cm3": [1e+18, 1e+19, 1e+20, 1e+21], "seebeck_coefficient_microvolt_per_K": {"300 K": [713, 515, 318, 131], "600 K": [784, 586, 388, 192], "900 K": [2, 599, 416, 218]}, "seebeck_coefficient_with_scattering_by_density_of_states_microvolt_per_K": {"300 K": [676, 478, 281, 94], "600 K": [766, 569, 372, 183], "900 K": [-758, 454, 420, 229]}, "seebeck_coefficient_by_axis_microvolt_per_K": {"a": {"300 K": [716, 517, 320, 133], "600 K": [786, 588, 390, 194], "900 K": [-6, 600, 418, 219]}, "c": {"300 K": [663, 465, 267, 80], "600 K": [727, 528, 330, 129], "900 K": [728, 554, 356, 152]}}, "conductivity_over_relaxation_time_1e18_per_ohm_m_s": {"300 K": [0.0041, 0.041, 0.4, 3.2], "600 K": [0.0025, 0.025, 0.24, 2.2], "900 K": [0.0036, 0.019, 0.18, 1.7]}, "conductivity_over_relaxation_time_by_axis_1e18_per_ohm_m_s": {"a": {"300 K": [0.0058, 0.058, 0.57, 4.6], "600 K": [0.0036, 0.036, 0.36, 3.2], "900 K": [0.0053, 0.027, 0.27, 2.5]}, "c": {"300 K": [0.00052, 0.0052, 0.049, 0.29], "600 K": [0.00021, 0.0021, 0.02, 0.15], "900 K": [0.00012, 0.0012, 0.011, 0.094]}}, "undoped_seebeck_coefficient_microvolt_per_K": {"600 K": -1029, "900 K": -719}, "undoped_seebeck_coefficient_with_scattering_by_density_of_states_microvolt_per_K": {"600 K": -1123, "900 K": -766}, "undoped_seebeck_coefficient_by_axis_microvolt_per_K": {"a": {"600 K": -1032, "900 K": -720}, "c": {"600 K": null, "900 K": null}}, "undoped_conductivity_over_relaxation_time_1e18_per_ohm_m_s": {"600 K": 9.2e-05, "900 K": 0.0093}, "undoped_conductivity_over_relaxation_time_by_axis_1e18_per_ohm_m_s": {"a": {"600 K": 0.00014, "900 K": 0.014}, "c": {"600 K": null, "900 K": null}}, "undoped_carriers_of_each_sign_per_cm3": {"600 K": 1800000000000000.0, "900 K": 1.9e+17}, "fermi_level_below_the_valence_band_top_eV": {"300 K": [-0.16, -0.1, -0.04, 0.03], "600 K": [-0.38, -0.26, -0.14, -0.01], "900 K": [-0.61, -0.44, -0.26, -0.07]}, "conductivity_mass_in_electron_masses": {"300 K": [6.9, 7.0, 7.1, 8.9], "600 K": [11, 11, 12, 13], "900 K": [15, 15, 15, 17]}, "seebeck_mass_in_electron_masses": {"300 K": [5.5, 5.5, 5.4, 5.1], "600 K": [4.8, 4.8, 4.7, 4.5], "900 K": [null, 4.0, 3.9, 3.7]}, "highest_power_factor_over_relaxation_time_1e10_W_per_m_K2_s": {"300 K": 6.0, "600 K": 8.1, "900 K": 8.0}, "doping_at_that_power_factor_per_cm3": {"300 K": 5e+20, "600 K": 1e+21, "900 K": 1e+21}, "seebeck_coefficient_at_that_power_factor_microvolt_per_K": {"300 K": 181, "600 K": 192, "900 K": 218}, "gap_of_these_bands_eV": 1.28}, "structure": {"cell": {"a": 3.817, "c": 19.97}, "sites": [["Sr", "2a", 0, 0, 0], ["Cu", "2c", 0, 0.5, 0.25], ["Nb", "4e", 0, 0, 0.3779], ["O", "4e", 0, 0, 0.2879], ["O", "4f", 0, 0.5, 0.0934], ["O", "4f", 0, 0.5, 0.5965], ["F", "2b", 0, 0, 0.5]], "relaxed_in": "r²SCAN", "starting_structure": "a calculated one from the Materials Project"}, "ground_state": {"method": "r²SCAN", "program": "dft", "energy_above_hull_meV_per_atom": 60, "magnetic_order": "none"}, "notes_on_the_results": {"notes": ["The holes are so heavy that they may hop rather than move in bands, which the calculation assumes.", "The bands are r²SCAN's, corrected by a fit to HSE06's own levels at 47 k-points. Near the edges the fit misses a point that is left out of it by about 1 meV, on average.", "The bands have a gap of 1.28 eV, against a gap of 0.16 eV in r²SCAN with spin–orbit coupling.", "Within 0.3 eV of their top, the valence bands have maxima at a point near k = (0.14, 0.14, 0) (4 valleys, in one spin–orbit branch) and at a point near k = (0.14, 0.14, 0) (4 valleys, in one spin–orbit branch, 0.07 eV lower). Here k is in the reciprocal axes of the conventional cell. Valleys with a barrier of under 15 meV between them count as one. Where the coupling parts the spins, a valley that is named for a point may lie beside it. Where two bands cross, the interpolation can make the crossing look like a valley.", "The sums count the calculated bands' states within 1.2 eV of the band edges, with BoltzTraP2's limit on the Fermi function's argument (fd._FD_XMAX) set to 60. For the second set, our script finds the mean squared velocity at each energy in bins of 0.005 meV, on up to eight randomly shifted k-meshes.", "BoltzTraP2 interpolated the bands from 358 k-points that symmetry leaves distinct, and misses further points near the edges by about 1 meV. The crystal's lattice planes lie up to 10.0 Å apart, so each k-point near a band edge was put on a line of 16 across the zone, at right angles to those planes. As a check, the sums were repeated with lines of half as many, and with a Fourier series that is smoother from one line to the next, each time with other random shifts. That changes the given tables of Seebeck coefficients and conductivities by 1% or less, with a coefficient's size taken as at least 86 μV/K and at most 500. The values along an axis are null wherever it conducts under 2% as well as the best, since the fit's errors of a few meV can exceed the bands' own dispersion along it. A Seebeck mass is also null where the coefficient is under 10 μV/K in size.", "The undoped crystal's own electrons and holes change the coefficient by 10 μV/K or more up to 10¹⁹ per cm³ at 900 K, and the second set's often at heavier doping and lower temperature too. Those values hang on the gap, and on giving electrons and holes the same relaxation time.", "The undoped values hang on the gap, and the coefficient above all on the assumption that electrons and holes have the same relaxation time. At 600 K they hold only for a perfect crystal, since a real one's defects can outnumber so few carriers. At 300 K so few carriers cross the gap that they aren't given.", "The values without an axis are for grains of all orientations side by side. It can conduct under 5% as well along c as it does at best, so the coefficient there is of little use, and a few carriers of the other sign can set it.", "The highest power factor is sought among the dopings of 10¹⁷ to 10²¹ per cm³ that give the coefficient the carriers' own sign, and leave the Fermi level within 0.5 eV of the gap. At 600 and 900 K it is still rising at one of those limits."]}, "run_times": {"this_property": ["r²SCAN+SOC single point with band energies, 5 runs (11 atoms, 128 k-points): from 9 s (bands at 8 k-points) to 14 s (bands at 41 k-points) on 16 vCPUs, summing to 59 s.", "Gaussian-process model of a hybrid's correction to the bands, 3 runs: 1 to 2 s each on 4 vCPUs (AMD EPYC), summing to 5 s.", "HSE06+SOC single point with band energies, 2 runs (11 atoms, 25 k-points, light settings): 56 s (bands at 18 k-points) and 68 s (bands at 23 k-points) on 16 vCPUs (AMD EPYC).", "r²SCAN+SOC single point with band energies, 2 runs (11 atoms, 128 k-points): 19 s (bands at 128 k-points) and 20 s (bands at 129 k-points) on 16 vCPUs (AMD EPYC).", "BoltzTraP2, band interpolation and Boltzmann transport, 3 runs (11 atoms, 12 bands): from 26 s (196 irreducible k-points) to 29 s (358 irreducible k-points) on 4 vCPUs (AMD EPYC), summing to 83 s.", "BoltzTraP2, band interpolation and search for valleys (11 atoms, 12 bands, 107 irreducible k-points): 5 s on 4 vCPUs (AMD EPYC).", "Together these used 65 vCPU-minutes."]}}